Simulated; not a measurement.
{"formula": "TlAcO3", "space_group": "P2_1/m", "property": "relaxed structure and formation energy", "method": {"name": "r²SCAN", "program": "our DFT code", "known_error": "On oxides and halides in our tests, it missed measured formation enthalpies by 0.07 eV per atom and volumes by 1% on average."}, "notes": ["A learned potential took the relaxation's first steps, and DFT finished it. No distortion of lower symmetry was looked for, except any that an order of spins or orbitals brings, so the crystal may be unstable against one.", "The values with spin–orbit coupling rest on a further run, with no atom moved. All the others leave it out. In our tests on six compounds, our DFT code and VASP differed by 0.01 eV per atom on average in the coupling's effect on the formation energy.", "The hull is built from a list of measured and predicted phases of these elements, in the same method. Most of those were relaxed by a learned potential and then loosely by DFT, which in a few left the potential's cell as it was.", "Without spin–orbit coupling, which lowers free atoms of Tl, Pb, Bi and Po, the cohesive energy is too high.", "A label such as O1 counts that element's sites, in the structure's order.", "The formation energy is relative to hcp Tl, fcc Ac and O₂ molecules.", "Actinium has no stable isotope, so this crystal is radioactive.", "The gap in r²SCAN is typically 20 to 30% too narrow, by our tests."], "values": {"formation_energy_eV_per_atom": -2.193, "energy_above_hull_meV_per_atom": 31, "cohesive_energy_eV_per_atom": 5.02, "band_gap_eV": 1.55, "gap_is_direct": false, "least_direct_gap_eV": 1.86, "density_g_per_cm3": 8.15, "volume_Å3_per_atom": 19.52, "magnetic_order": "none", "formation_energy_with_spin_orbit_eV_per_atom": -2.176, "band_gap_with_spin_orbit_eV": 1.52, "least_direct_gap_with_spin_orbit_eV": 1.86, "dimensions_of_bonding": 3, "is_polar": false, "nearest_neighbours_Å": {"Tl–O": 2.15, "Ac–O": 2.49}, "neighbours": {"Tl": "5 O at 2.15 to 2.36 Å", "Ac": "7 O at 2.49 to 2.73 Å", "O1": "3 Tl (1 at 2.15 and 2 at 2.36 Å) and 1 Ac at 2.73 Å", "O2": "1 Tl at 2.17 Å and 3 Ac (2 at 2.62 and 1 at 2.67 Å)", "O3": "1 Tl at 2.16 Å and 3 Ac (1 at 2.49 and 2 at 2.50 Å)"}, "shortest_distances_of_other_pairs_Å": {"Tl–Tl": 3.37, "Tl–Ac": 3.67}, "lowest_mixture_of_other_formulas": [{"formula": "Tl5Ac3O12", "space_group": "Ia-3d", "share_of_atoms": 0.667, "formation_energy_eV_per_atom": -1.868, "structure_is_from": "Alexandria"}, {"formula": "TlAc3O6", "space_group": "Cmc2_1", "share_of_atoms": 0.333, "formation_energy_eV_per_atom": -2.934, "structure_is_from": "Alexandria"}], "energy_above_that_mixture_meV_per_atom": 30}, "structure": {"cell": {"a": 5.971, "b": 4.131, "c": 8.139, "beta": 103.44}, "sites": [["Tl", "2e", 0.1074, 0.25, 0.1626], ["Ac", "2e", 0.2852, 0.25, 0.6255], ["O", "2e", 0.0864, 0.25, 0.8955], ["O", "2e", 0.4392, 0.25, 0.3428], ["O", "2e", 0.9516, 0.25, 0.3771]], "relaxed_in": "r²SCAN", "before_relaxation": {"source": "a calculated one from the Alexandria database", "space_group": "P2_1/m", "cell": {"a": 6.014, "b": 4.139, "c": 8.244, "beta": 103.22}, "sites": [["Tl", "2e", 0.1094, 0.25, 0.1629], ["Ac", "2e", 0.2834, 0.25, 0.6229], ["O", "2e", 0.088, 0.25, 0.8946], ["O", "2e", 0.4409, 0.25, 0.3439], ["O", "2e", 0.9518, 0.25, 0.3784]]}}, "notes_on_the_results": {"notes": ["Through its 5 O, Tl shares edges with 2 Tl and 3 Ac, and corners with 2 Tl (Tl–O–Tl 122°) and 3 Ac. Through its 7 O, Ac shares edges with 3 Tl and 6 Ac, and corners with 3 Tl.", "The crystal lies 31 meV per atom above another structure of this formula, one from OQMD in space group Pnma. That structure has a formation energy of −2.224 eV per atom and 16.0 Å³ per atom, and is listed with 20 atoms in its primitive cell. On its own mesh of k-points, that structure's gap is 1.0 eV in r²SCAN.", "No moments survive from a start with parallel spins.", "The band gap is indirect, from a point near k = (0.5, 0.36, 0) to Γ. The least direct gap lies at Γ. Here k is in the reciprocal axes of the conventional cell."]}, "run_times": {"relaxation_and_ground_state": ["The learned potential PET-MAD, first guess at the structure, which DFT may not use (10 atoms): 14 s on 4 vCPUs (AMD EPYC).", "Our DFT code, r²SCAN single point, 3 runs (10 atoms): from 6 s (36 k-points) to 30 s (200 k-points) on 4 vCPUs, summing to 53 s.", "Our DFT code, r²SCAN relaxation (10 atoms, 50 k-points, 10 steps): 2.0 min on 4 vCPUs (Intel Xeon Platinum 8488C).", "Our DFT code, r²SCAN single point with band energies (10 atoms, 50 k-points, bands at 121 k-points): 10 s on 16 vCPUs (AMD EPYC).", "Our DFT code, r²SCAN single point with band energies (10 atoms, 50 k-points, bands at 28 k-points): 14 s on 4 vCPUs (Intel Xeon 6975P-C).", "Our DFT code, r²SCAN+SOC single point with band energies (10 atoms, 36 k-points, bands at 15 k-points): 65 s on 4 vCPUs (AMD EPYC 9R45).", "Together these used 21 vCPU-minutes."]}}